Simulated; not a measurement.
{"formula": "ZnGa4Al4", "space_group": "I4/mmm", "property": "optical response and colour of a metal", "method": {"name": "r²SCAN", "program": "dft", "known_error": "In our tests on 21 metals, its reflectance near 633 nm missed the measured one by 4 percentage points in the median, but by 19 to 28 in copper, TiN and AuAl₂, and in an earlier test by 38 in VN."}, "notes": ["The spectrum is that of independent particles, without local fields or spin–orbit coupling. The free electrons' damping isn't calculated, but taken as 0.1 eV. The transitions between bands are smeared by 0.1 eV, and their lifetimes, which would smooth peaks and dips, are left out.", "A reflectance is a flat surface's at normal incidence, and the colour is that of its mirror reflection in daylight. They and ε are means over polarisations. The film is free-standing and has that mean ε, and the sunlight is AM1.5G. The sphere is far smaller than the wavelength, and a value for a range is a mean over photon energy.", "The lowest plasmon is taken as the first energy at which ε₁ rises through zero with an ε₂ under 2, or under 5 if that zero is sharp. The strongest peak of energy loss can lie far higher. Over 8 eV ε₁ often grazes zero, so the plasmon can be many eV wide, and another zero could have counted. Its energy hasn't been tested against measurement."], "structure": {"cell": {"a": 8.635, "c": 3.973}, "sites": [["Zn", "2a", 0, 0, 0], ["Ga", "8i", 0.3248, 0, 0], ["Al", "8h", 0.3351, 0.3351, 0]], "relaxed_in": "r²SCAN", "starting_structure": "a calculated one from the Alexandria database"}, "values": {"unscreened_plasma_energy_of_free_electrons_eV": 10.74, "least_unscreened_plasma_energy_over_polarisations_eV": 10.52, "polarisation_of_plasmon_and_onset": "none, as they are those of the mean ε", "lowest_plasmon_eV": 14.61, "interband_onset_eV": null, "reflectance_percent": {"450 nm": 92, "550 nm": 92, "633 nm": 92, "650 nm": 92}, "permittivity_at_633_nm": {"ε1": -59, "ε2": 22}, "interband_ε2": {"0.5 eV": 208, "0.75 eV": 98, "1 eV": 57, "1.25 eV": 53, "1.5 eV": 44, "2 eV": 19, "3 eV": 5.3, "5 eV": 1.0}, "plasmonic_quality_−ε1/ε2_at_633_nm": 2.7, "colour_CIELAB": {"L*": 97, "a*": 0, "b*": 0, "C*": 0}, "sunlight_absorbed_by_an_opaque_piece_percent": 8, "daylight_through_a_10_nm_film_percent": 8, "width_of_hyperbolic_range_eV": 0.0, "absorption_of_a_small_sphere_in_water_um2_per_um3": {"400 to 700 nm": 2.1, "700 to 1350 nm": 0.66}, "mean_interband_ε2_from_800_to_2500_nm": 79}, "ground_state": {"method": "r²SCAN", "program": "dft", "energy_above_hull_meV_per_atom": 96, "magnetic_order": "none"}, "notes_on_the_results": {"notes": ["The free electrons' plasma energy is 10.74 eV (10.5 across c and 11.2 along c). With the transitions between bands, the lowest plasmon lies at 14.61 eV, where the mean ε₁ rises through zero and ε₂, with the free electrons' part, is 0.11.", "The mean ε₂ of the transitions between bands is already over 1 at 0.3 eV, the lowest energy that is looked at, so no onset is given. A clear window, in which it stays under 1 just above the plasmon, is looked for only where the plasmon lies under 5 eV.", "At 633 nm, depending on the polarisation, it reflects 92% across c and 90% along c, a contrast of 2 points.", "The absorption of a small sphere of it in water has no strong, clear peak between 0.5 and 5 eV, but rises to 19 μm² per μm³ by 5 eV. The sphere's plasmon needs ε₁ near −3.5 and a small ε₂."]}, "run_times": {"this_property": ["r²SCAN single point with independent-particle optics (9 atoms, 375 k-points, 86 bands, k·p interpolation between the k-points): 93 s on 4 vCPUs (Intel Xeon)."]}}